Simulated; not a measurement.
{"formula": "Ca2NiPt4Ga3", "space_group": "P-4m2", "property": "orbital make-up of the electronic states", "method": {"name": "r²SCAN, with Löwdin's projections of the states", "program": "our DFT code", "known_error": "In our tests on 61 crystals, our DFT code and VASP agreed within 0.05 eV on a centre and 1 point on a share nine times in ten, but another choice of orbitals often changes a share by 10 to 60% of itself, and typically moves a centre by 0.1 eV, or by 0.3 for an early metal's d and 0.7 for a metal's p."}, "notes": ["Our DFT code projects the states on free atoms' orbitals, made orthogonal by Löwdin's method, and our own script averages over energy, so counts and shares are approximate.", "The values leave out spin–orbit coupling."], "caution": "The crystal's structure or ground state is in some doubt; see the notes after the results.", "values": {"filled_shells": null, "shares_at_the_fermi_level_percent": null}, "structure": {"cell": {"a": 4.088, "c": 10.789}, "sites": [["Ca", "2g", 0, 0.5, 0.2409], ["Ni", "1a", 0, 0, 0], ["Pt", "1c", 0.5, 0.5, 0.5], ["Pt", "1d", 0, 0, 0.5], ["Pt", "2g", 0, 0.5, 0.8626], ["Ga", "1b", 0.5, 0.5, 0], ["Ga", "2g", 0, 0.5, 0.6361]], "relaxed_in": "r²SCAN", "starting_structure": "a calculated one from the Alexandria database"}, "ground_state": {"method": "r²SCAN", "program": "our DFT code", "energy_above_hull_meV_per_atom": 54, "magnetic_order": "ferromagnetic", "kind_of_order_is_decided_in_this_method": false}, "notes_on_the_results": {"notes": ["A run for this analysis departs from the ground state's: a moment differs by 0.18 μB. So one of the two isn't converged, or they are in different states. For that reason its figures, which follow, don't count as the crystal's values. Filled states per atom, of the shells that this analysis covers, with their centre, and in brackets their mean energies around the 10% and the 90% mark: Ni 3d, 8.9 electrons at −1.40 eV (−3.68 to −0.50); Pt 5d, 9.1 electrons at −3.68 eV (−5.35 to −1.97); Ga 4s, 1.4 electrons at −7.00 eV (−9.03 to −1.65); Ga 4p, 2.4 electrons at −3.61 eV (−6.13 to −0.70). Energies are from the Fermi level, and states are counted down to −12 eV, or −17 for Ga 4s and Ga 4p. A shell may have gaps between its marks, and a little weight in a distant band can pull either one far out.", "A run for this analysis departs from the ground state's: a moment differs by 0.18 μB. So one of the two isn't converged, or they are in different states. For that reason its figures, which follow, don't count as the crystal's values. States at the Fermi level, per eV and per atom of each element: Ca 3d 0.303, Ni 3d 1.233, Pt 5d 0.240, Ga 4s 0.096 and Ga 4p 0.414. So the states there are 12% Ca 3d, 25% Ni 3d, 20% Pt 5d, 6% Ga 4s, 26% Ga 4p and 11% in other orbitals. The d shell of Ca is wide enough to take in part of its neighbours' states, so its share can be too high. All the states, of both spins, per eV and atom: 0.485 at the Fermi level. Below it they average 0.417 over 0.3 eV and 0.746 over 1.5 eV, and above it 0.468 and 0.458. Within 1.5 eV of the Fermi level, and averaged over about 0.1 eV, that density is highest (1.09) at −1.05 eV, and stays above half of that from −1.48 to −0.48 eV. It is lowest (0.38) at −0.25 eV.", "The remaining notes are on the crystal's structure and ground state.", "The magnetic order is undecided, since the lowest states are too close to rank with confidence. DFT often gives a metal weak moments that the real one lacks, so this one's may not be real."]}, "run_times": {"this_property": ["Our DFT code, r²SCAN single point with density of states, 6 runs (10 atoms, 1,536-point k-mesh for the density of states, spin-polarised): from 75 s (324 k-points) to 3.1 min (845 k-points) on 16 vCPUs (AMD EPYC), summing to 14 min.", "Of these, the runs added for the analysis of the shells (methods run: r²SCAN) used 1.7 vCPU-hours.", "Of these, the runs added for the analysis of the Fermi level (methods run: r²SCAN) used 2.0 vCPU-hours.", "A calculation may also rest on runs that weren't added for it."]}}